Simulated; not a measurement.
{"title": "Co-reactant's ligand exchange, on hydroxylated monoclinic HfO₂(001), with 7.6 bridging OH per nm²: first HfCp(NMe₂)₃ binds at O–H and loses NMe₂ as HNMe₂; and in this step H₂O replaces the grafted group's NMe₂ with OH, releasing HNMe₂", "sort": "co-reactant's ligand exchange", "process": "Steps of this sort occur in a co-reactant's half-cycle of atomic layer deposition. These molecules and this surface are one of many combinations that were calculated for comparison, and need not be a working process.", "equation": "O–Hf(C₅H₅)(NMe₂)₂* + H₂O → O–Hf(C₅H₅)(NMe₂)(OH)* + HNMe₂", "notation": "A star marks what is bound to the surface. The atoms before a grafted atom count the surface's hydrogens that its ligands have taken, and it may be bonded to more. Cp is cyclopentadienyl and NMe₂ is dimethylamido.", "surface": "hydroxylated monoclinic HfO₂(001), with 7.6 bridging OH per nm², carrying the product of O–H* + HfCp(NMe₂)₃ → O–Hf(C₅H₅)(NMe₂)₂* + HNMe₂. Its Hf atom is bonded to two O and one OH of the face's own", "molecules": ["HfCp(NMe₂)₃, (cyclopentadienyl)tris(dimethylamido)hafnium", "H₂O, water", "HNMe₂, dimethylamine"], "series": [{"series": "on several surfaces: first HfCp(NMe₂)₃ binds at X–H and loses NMe₂ as HNMe₂; and in this step H₂O replaces the grafted group's NMe₂ with OH, releasing HNMe₂", "what_changes": "the surface", "here": "hydroxylated monoclinic HfO₂(001), with 7.6 bridging OH per nm²"}, {"series": "on hydroxylated monoclinic HfO₂(001), with 7.6 bridging OH per nm²: first M(C₅H₅)(NMe₂)₃ binds at O–H and loses NMe₂ as HNMe₂; and in this step H₂O replaces the grafted group's NMe₂ with OH, releasing HNMe₂", "what_changes": "the central atom M", "here": "Hf"}, {"series": "on hydroxylated monoclinic HfO₂(001), with 7.6 bridging OH per nm²: first a precursor of Hf binds at O–H and loses NMe₂ as HNMe₂; and in this step H₂O replaces the grafted group's NMe₂ with OH, releasing HNMe₂", "what_changes": "the rest of the precursor", "here": "HfCp(NMe₂)₃"}], "method": {"slab": "The slab was cut from the bulk crystal, with 4 trilayers, of which the lowest is held. Water was split on it, at places that were sought with the learned potential PET-MAD and ranked in r²SCAN+rVV10. Its back has the same ending, which is held too. The cell has r²SCAN+rVV10's own lattice constants. For this record DFT relaxed all but the 36 held atoms of the slab's 148 (Hf₃₃C₉H₃₂N₂O₇₂), in a periodic cell of 10.18 by 10.37 Å at 90° (1.06 nm²) that is 30 Å high.", "dft": "Plane-wave PAW DFT in our DFT code, with a cutoff of 540 eV (around which the plane waves fade out), the Γ point alone, Gaussian smearing of 0.01 eV and a dipole correction. Each gas is one molecule in a box, at the same cutoff. Structures were converged on r²SCAN+rVV10's own forces, to 0.03 eV/Å unless a doubt says otherwise, by our optimiser, in which a learned potential only chooses the next point. Each energy is then a single point with a search for lower electronic states, magnetic ones included. The values in HSE06-D3(BJ), rev-vdW-DF2, RPBE and ωB97M-V are such single points on r²SCAN+rVV10's structures, and not those methods' own minima or saddles. RPBE has no dispersion term, so can put a state that dispersion binds, as it does a large adsorbed molecule, far too high.", "search": "Paths were searched with the potential PET-MAD (PET-MAD-S 1.6, learned from r²SCAN without spin), with D3(BJ) added. From 8 choices of reacting atoms it relaxed 201 poses with the bonds half made, tried to climb from 33 of them to saddles, and drove the bonds from 20 other starts, and found 10 paths, repeats included. The choices were of these sorts: at the grafted Hf, with the molecule's hydrogen going straight to the NMe₂; at the grafted Hf, with the molecule's proton passed on by an OH bonded to two Hf; at the grafted Hf, with the molecule's proton passed on by an OH bonded to three Hf. A second learned potential made 162 further searches for saddles and relaxed 200 poses of the adsorbed gas. The path that is given began as the second potential's proposal. 6 of the lowest paths were then tried in DFT. The record gives one that runs downhill from the gas if there is one, and otherwise the lowest, preferring those without side reactions. Each saddle has a negative curvature in DFT, and was followed down on both sides. A lower path, or another reaction altogether, may exist. Any barrier between the gas and the path's start wasn't searched for in DFT.", "zero_point_terms": "They are harmonic, from the vibrations of 14 atoms at and around the reacting bonds, with all the others held. Each is for r²SCAN+rVV10's own states, and needn't suit a method whose value is between others.", "warnings": "The optimiser's points go through the program's interface for dynamics, which can warn of a trajectory's energy whenever the search jumps to an unrelated structure. A real change of electronic state at a given structure shows against its single point, and is then listed as a doubt."}, "known_errors": ["This sort of step missed our check against measurements. Against 4 measured apparent activation energies, of silanes with silica's OH and of water with Al–CH₃, with zero-point terms added, r²SCAN+rVV10 was off by 0.27 eV on average (31% of their mean size), and too low in 2. On the same structures the error was 0.26 eV (30%) in HSE06-D3(BJ), 0.28 eV (33%) in rev-vdW-DF2, 0.48 eV (56%) in RPBE. Of 5 differences over 0.3 eV between those cases, r²SCAN+rVV10 had the right sign in 3, and was off by 0.45 eV (55%) on average. One reference was measured in supercritical CO₂, and one is our slope through two measured rates. No barrier of a metal precursor, or on a nitride, was checked. As a rough test of energies, one molecule's ligand exchanges in r²SCAN+rVV10 released this share of a whole cycle's measured heat, which includes the film's condensation: 72% for Al₂O₃.", "In 97 random steps of this kind, searched with one potential, a second search with twice the tries found a path more than 0.1 eV lower, or one with no barrier, in 16, where barriers averaged 0.9 eV. Three slower ones hadn't ended, and neither search can find a mechanism that wasn't among its routes.", "On our structures, mostly of non-metals, VASP's single points repeated 133 of r²SCAN+rVV10's barriers to 0.008 eV on average (1% of their mean size), and 159 reaction energies to 0.012 eV (1%). A finer k-mesh moved such values by under 0.01 eV on average (under 1%), and by 0.17 eV at most.", "Energies are electronic ones, extrapolated to no smearing, with no zero-point, thermal or entropy terms and no spin–orbit coupling. They hold for this slab and coverage, and the slab's size wasn't varied for this case."], "doubts": ["Some of these results are doubtful; see the notes after them."], "reacting_bonds": {"site_and_mechanism": "at the grafted Hf, with the molecule's hydrogen going straight to the NMe₂", "bonds_to_form": ["H150–N141", "Hf120–O149"], "bonds_to_break": ["O149–H150"], "bonds_free_to_break_or_stay": ["Hf100–N141", "Hf120–N141"]}, "outcome": "One saddle was found on the path.", "values": [{"quantity": "barrier", "definition": "The energy of the saddle less that of the adsorbed complex. The path itself starts 0.84 eV above the latter, and no barrier between those two was calculated.", "eV": {"r²SCAN+rVV10": 0.85, "HSE06-D3(BJ)": 0.86, "rev-vdW-DF2": 0.87, "RPBE": 0.93, "ωB97M-V": 0.87}, "agreement": "The slab's 4 methods with dispersion span 0.02 eV, or 2% of r²SCAN+rVV10's value.", "zero_point_term_to_add_eV": {"r²SCAN+rVV10": -0.01}}, {"quantity": "saddle's energy from the gas", "definition": "The energy of the saddle less that of the reactants apart. It's negative where the saddle lies below the gas's level.", "eV": {"r²SCAN+rVV10": -0.13, "HSE06-D3(BJ)": 0.0, "rev-vdW-DF2": 0.05, "RPBE": 0.73, "ωB97M-V": -0.08}, "agreement": "The slab's 4 methods with dispersion disagree on the sign, and span 0.18 eV, or 138% of r²SCAN+rVV10's value. RPBE, without dispersion, has the opposite sign to r²SCAN+rVV10.", "zero_point_term_to_add_eV": {"r²SCAN+rVV10": 0.11}}, {"quantity": "reverse barrier", "definition": "The energy of the saddle less that of the path's end.", "eV": {"r²SCAN+rVV10": 1.21, "HSE06-D3(BJ)": 1.2, "rev-vdW-DF2": 1.19, "RPBE": 1.3, "ωB97M-V": 1.21}, "agreement": "The slab's 4 methods with dispersion span 0.02 eV, or 2% of r²SCAN+rVV10's value.", "zero_point_term_to_add_eV": {"r²SCAN+rVV10": -0.07}}, {"quantity": "largest rise", "definition": "Each method's own largest rise from one state to a later one, between the reactants and the products, among the states that it calculated. In r²SCAN+rVV10 it's from the path's end to the products apart.", "eV": {"r²SCAN+rVV10": 0.86, "HSE06-D3(BJ)": 0.86, "rev-vdW-DF2": 0.87, "RPBE": 0.93, "ωB97M-V": 0.91}, "agreement": "The slab's 4 methods with dispersion span 0.05 eV, or 6% of r²SCAN+rVV10's value.", "zero_point_term_to_add_eV": {"r²SCAN+rVV10": -0.14}}, {"quantity": "adsorption energy", "definition": "The energy of the adsorbed complex less that of the reactants apart. It's negative where the gas binds, before it reacts. Only places near the reacting sites were searched.", "eV": {"r²SCAN+rVV10": -0.98, "HSE06-D3(BJ)": -0.87, "rev-vdW-DF2": -0.82, "RPBE": -0.2, "ωB97M-V": -0.95}, "agreement": "The slab's 4 methods with dispersion agree on the sign, and span 0.16 eV, or 16% of r²SCAN+rVV10's value. RPBE, without dispersion, has the same sign as r²SCAN+rVV10.", "zero_point_term_to_add_eV": {"r²SCAN+rVV10": 0.12}}, {"quantity": "reaction energy", "definition": "The energy of the products apart less that of the reactants apart. It's negative where the step releases energy. The surface after was relaxed from this path's end, and may not be in its lowest form.", "eV": {"r²SCAN+rVV10": -0.48, "HSE06-D3(BJ)": -0.38, "rev-vdW-DF2": -0.52, "RPBE": -1.44, "ωB97M-V": -0.38}, "agreement": "The slab's 4 methods with dispersion agree on the sign, and span 0.14 eV, or 29% of r²SCAN+rVV10's value. RPBE, without dispersion, has the same sign as r²SCAN+rVV10.", "zero_point_term_to_add_eV": {"r²SCAN+rVV10": 0.04}}, {"quantity": "reaction energy to the lowest product found", "definition": "The same equation's energy, to the lowest product of a separate search over sites and conformers, which a learned potential proposed and DFT relaxed. No path to that product was calculated. This case's series take this value. Its route or site, before it relaxed: at the grafted Hf, with the molecule's proton passed on by an OH bonded to two Hf. In it Hf99 is bonded to O106, O90, O88, O101, O114, O149 and O81; O113 is bonded to H150, Hf98 and Hf94; O149 is bonded to H151, Hf120 and Hf99; H150 is bonded to O113.", "eV": {"r²SCAN+rVV10": -1.33, "HSE06-D3(BJ)": -1.24, "rev-vdW-DF2": -1.3, "RPBE": -2.05, "ωB97M-V": -1.2}, "agreement": "The slab's 4 methods with dispersion agree on the sign, and span 0.13 eV, or 10% of r²SCAN+rVV10's value. RPBE, without dispersion, has the same sign as r²SCAN+rVV10."}, {"quantity": "reaction energy before anything leaves", "definition": "The energy of the path's end less that of the reactants apart.", "eV": {"r²SCAN+rVV10": -1.34, "HSE06-D3(BJ)": -1.2, "rev-vdW-DF2": -1.14, "RPBE": -0.57, "ωB97M-V": -1.29}, "agreement": "The slab's 4 methods with dispersion agree on the sign, and span 0.20 eV, or 15% of r²SCAN+rVV10's value. RPBE, without dispersion, has the same sign as r²SCAN+rVV10.", "zero_point_term_to_add_eV": {"r²SCAN+rVV10": 0.18}}, {"quantity": "desorption energy of what leaves", "definition": "The energy of the products apart less that of the path's end. It includes the surface's relaxation afterwards, and no barrier to it was searched for.", "eV": {"r²SCAN+rVV10": 0.86, "HSE06-D3(BJ)": 0.82, "rev-vdW-DF2": 0.62, "RPBE": -0.87, "ωB97M-V": 0.91}, "agreement": "The slab's 4 methods with dispersion agree on the sign, and span 0.29 eV, or 34% of r²SCAN+rVV10's value. RPBE, without dispersion, has the opposite sign to r²SCAN+rVV10.", "zero_point_term_to_add_eV": {"r²SCAN+rVV10": -0.14}}], "rate_constants": {"about": "log₁₀ of rates in s⁻¹ over one saddle at one site, by harmonic transition-state theory. Each takes its method's energies, and r²SCAN+rVV10's quantum vibrations of the atoms that the zero-point terms cover, with those under 50 cm⁻¹ raised to that. The spread is that of the methods with dispersion. It isn't the whole error, since tunnelling, other paths, anharmonic motion and the other atoms' entropy are left out. None is given where a barrier is too low for the theory, or from a molecule that the method binds by under 3kT. They haven't been checked against measurements, and aren't rates of growth or etching.", "tables": [{"of": "From the gas over the saddle. It's for a free site and an ideal gas at 1 Torr, and holds while adsorbed molecules mostly desorb again. None is given where they would mostly fill the site.", "rates": [{"celsius": 100, "log10_per_second": {"r²SCAN+rVV10": null, "HSE06-D3(BJ)": 0.6, "rev-vdW-DF2": -0.1, "RPBE": -9.4, "ωB97M-V": null}}, {"celsius": 200, "log10_per_second": {"r²SCAN+rVV10": 2.1, "HSE06-D3(BJ)": 0.8, "rev-vdW-DF2": 0.3, "RPBE": -7.0, "ωB97M-V": 1.6}, "spread_in_decades": 1.8}, {"celsius": 300, "log10_per_second": {"r²SCAN+rVV10": 2.1, "HSE06-D3(BJ)": 1.0, "rev-vdW-DF2": 0.5, "RPBE": -5.5, "ωB97M-V": 1.6}, "spread_in_decades": 1.6}, {"celsius": 400, "log10_per_second": {"r²SCAN+rVV10": 2.0, "HSE06-D3(BJ)": 1.1, "rev-vdW-DF2": 0.7, "RPBE": -4.4, "ωB97M-V": 1.7}, "spread_in_decades": 1.3}]}, {"of": "From the adsorbed complex over the saddle. The molecule can desorb instead, so this doesn't rank gases by how readily they react.", "rates": [{"celsius": 100, "log10_per_second": {"r²SCAN+rVV10": 1.0, "HSE06-D3(BJ)": 0.9, "rev-vdW-DF2": 0.9, "RPBE": null, "ωB97M-V": 0.8}, "spread_in_decades": 0.2}, {"celsius": 200, "log10_per_second": {"r²SCAN+rVV10": 3.5, "HSE06-D3(BJ)": 3.4, "rev-vdW-DF2": 3.3, "RPBE": null, "ωB97M-V": 3.3}, "spread_in_decades": 0.2}, {"celsius": 300, "log10_per_second": {"r²SCAN+rVV10": 5.1, "HSE06-D3(BJ)": 5.0, "rev-vdW-DF2": 5.0, "RPBE": null, "ωB97M-V": 4.9}, "spread_in_decades": 0.2}, {"celsius": 400, "log10_per_second": {"r²SCAN+rVV10": 6.2, "HSE06-D3(BJ)": 6.1, "rev-vdW-DF2": 6.1, "RPBE": null, "ωB97M-V": 6.1}, "spread_in_decades": 0.1}]}, {"of": "Backwards from the path's end over the saddle. The molecule can desorb instead, so this doesn't rank gases by how readily they react.", "rates": [{"celsius": 100, "log10_per_second": {"r²SCAN+rVV10": -3.0, "HSE06-D3(BJ)": -2.9, "rev-vdW-DF2": -2.7, "RPBE": null, "ωB97M-V": -3.0}, "spread_in_decades": 0.3}, {"celsius": 200, "log10_per_second": {"r²SCAN+rVV10": 0.3, "HSE06-D3(BJ)": 0.4, "rev-vdW-DF2": 0.5, "RPBE": null, "ωB97M-V": 0.4}, "spread_in_decades": 0.2}, {"celsius": 300, "log10_per_second": {"r²SCAN+rVV10": 2.5, "HSE06-D3(BJ)": 2.6, "rev-vdW-DF2": 2.7, "RPBE": null, "ωB97M-V": 2.5}, "spread_in_decades": 0.2}, {"celsius": 400, "log10_per_second": {"r²SCAN+rVV10": 4.0, "HSE06-D3(BJ)": 4.1, "rev-vdW-DF2": 4.2, "RPBE": null, "ωB97M-V": 4.0}, "spread_in_decades": 0.2}]}]}, "states": {"about": "All of these are r²SCAN+rVV10's, unless a key names another method. An atom's number is its place in the cell, and a bonded neighbour is any atom within about 1.3 times the sum of the covalent radii, which at a saddle can be a mere contact. Energies count from the surface before the step, with any arriving gas far away. An imaginary wavenumber is from DFT's curvature along a direction that the optimiser's model gave, so its size is a lower limit. Stiff vibrations are the harmonic ones above 1300 cm⁻¹, of the atoms around the reacting bonds alone. A slab's gap and edges are those of the whole thin slab at its k-points, surface states and underside included, so they aren't the material's own. Where a molecule has no bound empty level, its LUMO is a state of its box. The dipole is the whole cell's, and is positive where its positive end is on top.", "in_order": [{"state": "the surface before the step", "is": "a minimum", "lengths_Å": {"Hf100–N141": 2.41, "Hf120–N141": 2.4}, "bonded_neighbours_Å": {"Hf100": "O89 2.02, O105 2.07, O104 2.10, O87 2.12, O115 2.23, O82 2.27, N141 2.41", "Hf120": "O105 2.10, O101 2.10, O115 2.19, N132 2.28, N141 2.40, C122 2.53, C121 2.55, C123 2.57, C125 2.58, C124 2.59", "N141": "C142 1.46, C140 1.47, Hf120 2.40, Hf100 2.41"}, "bader_charges_e": {"Hf100": 2.68, "Hf120": 2.51, "N141": -1.21}, "gap_eV": {"r²SCAN+rVV10": 3.63, "HSE06-D3(BJ)": 4.63}, "band_edges_from_the_vacuum_eV": {"r²SCAN+rVV10": {"highest_filled": -5.34, "lowest_empty": -1.71}, "HSE06-D3(BJ)": {"highest_filled": -5.9, "lowest_empty": -1.27}}, "dipole_e_Å": 0.34}, {"state": "the arriving gas", "is": "a molecule of H₂O", "lengths_Å": {"O149–H150": 0.96}, "stiff_vibrations_per_cm": [1642, 3811, 3913], "bonded_neighbours_Å": {"O149": "H150 0.96, H151 0.96", "H150": "O149 0.96"}, "bader_charges_e": {"O149": -1.13, "H150": 0.57}, "homo_lumo_gap_eV": {"r²SCAN+rVV10": 7.22, "HSE06-D3(BJ)": 7.97}}, {"state": "the adsorbed complex", "is": "a minimum off the path, the lowest that was found with the gas whole, which may lie at another site", "energy_eV": -0.98, "lengths_Å": {"O149–H150": 0.99, "O149–Hf97": 2.45, "H150–O107": 1.9}, "bonded_neighbours_Å": {"Hf97": "O108 1.98, O91 2.05, O85 2.10, O112 2.17, O102 2.18, O84 2.21, O149 2.45", "O107": "Hf98 2.00, Hf96 2.08", "O149": "H151 0.96, H150 0.99, Hf97 2.45", "H150": "O149 0.99"}, "bader_charges_e": {"Hf97": 2.7, "O107": -1.32, "O149": -1.22, "H150": 0.63, "sum over the atoms from the gas": 0.01}, "gap_eV": {"r²SCAN+rVV10": 3.64, "HSE06-D3(BJ)": 4.64}, "dipole_e_Å": 0.46, "other_bonds_since_the_reactants": "Hf97–O149 formed"}, {"state": "the path's start", "is": "a minimum", "energy_eV": -0.14, "lengths_Å": {"H150–N141": 2.4, "Hf120–O149": 2.33, "O149–H150": 0.97, "Hf100–N141": 2.33, "Hf120–N141": 2.67}}, {"state": "the saddle", "is": "a saddle", "energy_eV": -0.13, "lengths_Å": {"H150–N141": 2.05, "Hf120–O149": 2.32, "O149–H150": 0.97, "Hf100–N141": 2.33, "Hf120–N141": 2.81}, "angles_deg": {"O149–H150–N141": 133, "Hf100–N141–H150": 123, "Hf120–N141–H150": 61, "H150–O149–Hf120": 91, "N141–Hf120–O149": 66}, "imaginary_wavenumber_per_cm": 112, "bonded_neighbours_Å": {"Hf100": "O89 2.02, O104 2.09, O105 2.10, O87 2.13, O115 2.20, O82 2.29, N141 2.33", "Hf120": "O105 2.10, O101 2.14, O115 2.19, O149 2.32, N132 2.30, N141 2.81, C122 2.56, C121 2.56, C125 2.61, C123 2.62, C124 2.65", "N141": "C140 1.47, C142 1.47, Hf100 2.33, Hf120 2.81", "O149": "H151 0.97, H150 0.97, Hf120 2.32", "H150": "O149 0.97"}, "bader_charges_e": {"Hf100": 2.69, "Hf120": 2.54, "N141": -1.2, "O149": -1.21, "H150": 0.61}, "gap_eV": {"r²SCAN+rVV10": 3.39, "HSE06-D3(BJ)": 4.39}, "dipole_e_Å": 0.33}, {"state": "the path's end", "is": "a minimum", "energy_eV": -1.34, "lengths_Å": {"H150–N141": 1.03, "Hf120–O149": 2.02, "O149–H150": 1.72, "Hf100–N141": 2.53, "Hf120–N141": 3.57}, "bonded_neighbours_Å": {"Hf100": "O89 2.03, O105 2.04, O104 2.11, O87 2.12, O115 2.19, O82 2.25, N141 2.53", "Hf120": "O149 2.02, O101 2.11, O115 2.21, O105 2.37, N132 2.21, C122 2.55, C121 2.57, C123 2.57, C125 2.60, C124 2.60", "N141": "H150 1.03, C140 1.47, C142 1.48, Hf100 2.53", "O149": "H151 0.96, Hf120 2.02", "H150": "N141 1.03"}, "bader_charges_e": {"Hf100": 2.7, "Hf120": 2.55, "N141": -1.13, "O149": -1.22, "H150": 0.44}, "gap_eV": {"r²SCAN+rVV10": 3.82, "HSE06-D3(BJ)": 4.85}, "dipole_e_Å": 0.23}, {"state": "the surface after the step", "is": "a minimum", "lengths_Å": {"Hf120–O149": 1.99}, "stiff_vibrations_per_cm": [3844], "bonded_neighbours_Å": {"Hf100": "O105 2.00, O89 2.02, O87 2.03, O104 2.12, O115 2.18, O82 2.18", "Hf120": "O149 1.99, O101 2.16, O115 2.22, O105 2.39, N132 2.25, C122 2.52, C121 2.55, C123 2.56, C125 2.57, C124 2.58", "O149": "H151 0.96, Hf120 1.99"}, "bader_charges_e": {"Hf100": 2.68, "Hf120": 2.54, "O149": -1.22}, "gap_eV": {"r²SCAN+rVV10": 3.69, "HSE06-D3(BJ)": 4.71}, "band_edges_from_the_vacuum_eV": {"r²SCAN+rVV10": {"highest_filled": -5.98, "lowest_empty": -2.28}, "HSE06-D3(BJ)": {"highest_filled": -6.6, "lowest_empty": -1.88}}, "dipole_e_Å": -0.01}, {"state": "the leaving gas", "is": "a molecule of C₂H₇N", "lengths_Å": {"H150–N141": 1.01}, "bonded_neighbours_Å": {"N141": "H150 1.01, C140 1.45, C142 1.45", "H150": "N141 1.01"}, "bader_charges_e": {"N141": -1.03, "H150": 0.34}, "homo_lumo_gap_eV": {"r²SCAN+rVV10": 5.15, "HSE06-D3(BJ)": 5.6}}]}, "structures": {"about": "Positions in Å of the reacting groups and the atoms that hold them, with the vacuum along +z. The slab is periodic in its plane, so two bonded atoms may be printed a cell apart. The minima and saddles are r²SCAN+rVV10's.", "the path's start": "O82 7.78 6.48 14.23; O87 8.30 3.96 14.48; O89 10.00 7.04 15.33; Hf100 8.92 5.42 15.89; O104 10.77 4.46 15.97; O105 7.25 6.34 16.77; O115 8.01 3.72 16.97; Hf120 6.74 4.95 18.25; C140 10.26 4.50 18.71; N141 9.34 5.52 18.18; C142 9.88 6.77 18.71; H143 10.18 4.42 19.81; H144 10.09 3.51 18.30; H145 11.30 4.74 18.48; H146 9.95 6.75 19.82; H147 9.29 7.64 18.44; H148 10.91 6.95 18.36; O149 7.19 6.85 19.52; H150 8.09 6.72 19.84; H151 7.27 7.58 18.88", "the saddle": "O82 7.78 6.48 14.23; O87 8.30 3.97 14.49; O89 10.00 7.04 15.33; Hf100 8.92 5.43 15.91; O104 10.76 4.44 15.98; O105 7.23 6.33 16.77; O115 8.00 3.74 16.99; Hf120 6.66 4.94 18.23; C140 10.27 4.53 18.74; N141 9.40 5.57 18.19; C142 9.98 6.82 18.68; H143 10.18 4.48 19.84; H144 10.05 3.54 18.34; H145 11.32 4.71 18.51; H146 10.10 6.81 19.79; H147 9.38 7.70 18.45; H148 10.99 6.99 18.28; O149 7.25 6.79 19.51; H150 8.18 6.50 19.54; H151 7.26 7.55 18.91", "the path's end": "O82 7.78 6.47 14.23; O87 8.28 3.96 14.53; O89 10.00 7.03 15.30; Hf100 8.88 5.45 15.91; O104 10.70 4.39 16.07; O105 7.26 6.32 16.79; O115 7.99 3.87 17.15; Hf120 6.32 4.75 18.31; C140 10.45 4.75 18.89; N141 9.72 5.86 18.26; C142 10.24 7.15 18.75; H143 10.54 4.92 19.97; H144 9.90 3.82 18.75; H145 11.43 4.62 18.46; H146 10.47 7.09 19.82; H147 9.49 7.93 18.64; H148 11.15 7.43 18.23; O149 7.30 6.05 19.52; H150 8.79 5.82 18.70; H151 7.35 6.95 19.17"}, "notes_on_the_results": {"doubts": ["The path's start lies 0.84 eV above the adsorbed complex. No path up to it was converged, so a higher saddle may lie there. Or a much easier way may start from that complex.", "In the adsorbed complex, from which the barrier counts, the gas is bonded to Hf97 and not to the reacting site. It binds there by 0.98 eV in r²SCAN+rVV10, so much of that value may be its release, and not the reaction's own barrier.", "This path's product lies 0.9 eV above the lowest that was found in r²SCAN+rVV10, so the rise to it is this path's alone, and the step's may be far lower."]}, "run_times": ["search for the lowest product with the learned potential PET-MAD and D3(BJ), 2 runs (151 to 158 atoms): 707 to 810 s each on 16 vCPUs (AMD EPYC).", "first guesses at the step's saddles with the learned potential PET-MAD and D3(BJ), 2 runs (151 to 158 atoms): 942 to 1,131 s each on 16 vCPUs (AMD EPYC).", "relaxations with a learned potential, and not DFT, 3 runs (141 to 151 atoms): 26 to 81 s each on one shared H100.", "checks of the proposed structures with the learned potential PET-MAD and D3(BJ), 3 runs (151 to 158 atoms): 90 to 675 s each on 8 vCPUs (AMD EPYC).", "r²SCAN+rVV10 relaxation in our DFT code, with the learned potential PET-MAD choosing the steps, 16 runs (120 to 151 atoms): 39 to 224 s each on 16 vCPUs (AMD EPYC, Intel Xeon).", "r²SCAN+rVV10 single point in our DFT code, with a search for lower electronic states, 19 runs (120 to 151 atoms): 98 to 311 s each on 16 vCPUs (AMD EPYC, AMD EPYC 9R45, Intel Xeon, Intel Xeon 6975P-C).", "r²SCAN+rVV10 relaxation of a molecule in our DFT code, with the learned potential PET-MAD choosing the steps (38 atoms): 103 s on 16 vCPUs (AMD EPYC).", "r²SCAN+rVV10 single point of a molecule in our DFT code, with a search for lower electronic states (38 atoms): 48 s on 16 vCPUs (AMD EPYC).", "search for the step's paths with the learned potential PET-MAD and D3(BJ) (151 atoms): 8,607 s on 16 vCPUs (Intel Xeon).", "searches for saddles and their ends with a learned potential, and not DFT, 3 runs (151 atoms): 31 to 476 s each on one shared H100.", "turning groups about their bonds, with no energies: 2 s on 4 vCPUs (Intel Xeon).", "r²SCAN+rVV10 relaxation of a molecule in our DFT code, with the learned potential PET-MAD choosing the steps, 3 runs (3 to 10 atoms): 12 to 50 s each on 8 vCPUs (AMD EPYC, Intel Xeon).", "r²SCAN+rVV10 single point of a molecule in our DFT code, with a search for lower electronic states, 3 runs (3 to 10 atoms): 15 to 50 s each on 8 vCPUs (AMD EPYC, Intel Xeon).", "r²SCAN+rVV10 search for saddles and their ends in our DFT code, with the learned potential PET-MAD choosing the steps (151 atoms): 1,282 s on 16 vCPUs (AMD EPYC).", "rev-vdW-DF2 single point in our DFT code, with a search for lower electronic states, 2 runs (141 to 148 atoms): 67 to 74 s each on 16 vCPUs (AMD EPYC).", "RPBE single point in our DFT code, with a search for lower electronic states, 2 runs (141 to 148 atoms): 48 to 55 s each on 16 vCPUs (AMD EPYC).", "HSE06-D3(BJ) single point in our DFT code, with a search for lower electronic states, 2 runs (141 to 148 atoms): 23 to 27 s each on one H100.", "ωB97M-V single point in our DFT code, with a search for lower electronic states, 2 runs (141 to 148 atoms): 44 to 49 s each on one H100.", "rev-vdW-DF2 single point of a molecule in our DFT code, with a search for lower electronic states, 2 runs (3 to 10 atoms): 11 to 23 s each on 8 vCPUs (AMD EPYC).", "RPBE single point of a molecule in our DFT code, with a search for lower electronic states, 2 runs (3 to 10 atoms): 6 to 17 s each on 8 vCPUs (AMD EPYC).", "HSE06-D3(BJ) single point of a molecule in our DFT code, with a search for lower electronic states, 2 runs (3 to 10 atoms): 12 to 27 s each on 8 vCPUs (AMD EPYC).", "ωB97M-V single point of a molecule in our DFT code, with a search for lower electronic states, 2 runs (3 to 10 atoms): 34 to 93 s each on 8 vCPUs (AMD EPYC).", "rev-vdW-DF2 single points on 4 structures in our DFT code, with a search for lower electronic states (151 atoms): 353 s on 16 vCPUs (Intel Xeon).", "RPBE single points on 4 structures in our DFT code, with a search for lower electronic states (151 atoms): 367 s on 16 vCPUs (Intel Xeon 6975P-C).", "HSE06-D3(BJ) single points on 4 structures in our DFT code, with a search for lower electronic states (151 atoms): 106 s on one H100.", "ωB97M-V single points on 4 structures in our DFT code, with a search for lower electronic states (151 atoms): 209 s on one H100.", "r²SCAN+rVV10 force constants by finite differences in our DFT code, 5 runs (141 to 151 atoms): 407 to 2,664 s each on 16 vCPUs (AMD EPYC, Intel Xeon).", "r²SCAN+rVV10 force constants by finite differences in our DFT code, 2 runs (3 to 10 atoms): 35 to 305 s each on 8 vCPUs (AMD EPYC)."]}